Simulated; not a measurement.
{"property": "formation energy and charge levels of a defect in a 2D semiconductor or insulator", "host": "monolayer MoSSe (Janus 2H)", "formula": "MoSSe", "defect": "Al on a site of Mo", "symbol": "Al_Mo", "series": ["Atoms on a site of Mo, in monolayer MoSSe, with what is put in changing", "Monolayers with Al on the site of a cation, with the host changing"], "method": "Plane-wave PAW DFT in our DFT code, on a free-standing monolayer that repeats only in its plane, with no symmetry and no vibrations. r²SCAN+rVV10 made 93 rough relaxations in a cell of 48 sites at one k-point, from different sites, remade bonds, random moves and net spins, and from the lowest neutral shapes among 120 relaxations in a learned potential. The search had no starts from the learned potential PET-MAD. In 3,051 other cases its starts gave a neutral form over 0.1 eV (4% of a typical gap) below the other first starts' in 1.0%, and such a form of another defect in 2.4%. That test covered only neutral states. r²SCAN+rVV10 relaxed the lowest few at each charge in the main cell of 108 sites at Γ, and HSE06, which has no dispersion here, relaxed the lowest few of those, and each charge's shape at the next. r²SCAN+rVV10 also tried HSE06's lowest. rev-vdW-DF2 relaxed only r²SCAN+rVV10's lowest, or failing that HSE06's. Each of these three functionals has its own lattice, which is held. Forces were brought under 0.025 eV/Å. The charges from −2 to +2 were tried. The screened hybrid is a single point on HSE06's structure. It is r²SCAN with a share of exact exchange that follows the sheet's calculated screening, from 6% at short range to 100% at long range. Spin–orbit coupling is only in the values that name it, which are single points with any moment along the normal. Each listed charge's lowest state in the main cell was tested by our DFT code's search for lower electronic states. A charged cell is corrected to a lone defect by our own form of the dielectric-slab correction (after Komsa and others, Phys. Rev. X 4, 031044), with r²SCAN+rVV10's static polarisabilities and the far atoms' potentials.", "lab_check_and_known_error": "This kind missed its lab check for levels, sites and ionisation energies, and passed it for the type of doping. The levels were measured by tunnelling in Mo and W dichalcogenides on substrates, while these sheets are free, and are themselves uncertain by 0.1 to 0.35 eV. With spin–orbit shifts added, HSE06's one-electron levels missed 21 measured depths by 0.30 eV on average (14% of the gap, against a mark of 10%), mostly by being shallower, and ordered 87% of clearly different pairs rightly. Its charge transition levels missed 12 by 0.29 eV (15%), the screened hybrid's by 0.27 (14%), and both ordered only 55% rightly. HSE06 had the measured type of doping in 24 of 26 cases, and the site, shape or spin in 10 of 14, some of them measured on thicker crystals, and two hosts' ionisation energies missed by 3% on average. Before doubtful measurements were set aside those were 25 of 29, 10 of 15 and, for three hosts, 6%. No formation energy was checked against a measurement. In r²SCAN+rVV10, and mostly in Mo and W dichalcogenides, a cell about twice as large moved formation energies and levels by 0.02 eV on average (under 1% of the mean energy or gap), though a shallow carrier's can move by 0.2. In that functional VASP repeated 49 formation energies to 0.02 eV on average (0.7% of their mean size), and 99 levels to under 0.01 eV (0.3% of the gap). In 59 cases from across this kind, a search with three times the starts found an HSE06 state that was over 0.1 eV lower (4% of a typical gap) at 10 of 195 charges, by up to 0.85 eV, though at none in a Mo or W dichalcogenide.", "definitions": "A defect counts as named while its guests stay near their sites and no other atom leaves its own by most of a bond. Other defects of the same atoms, such as swaps, weren't searched in full. Charge transition levels are thermodynamic, between the lowest shapes and spins found at each charge, and include the weakly screened energy of charging a sheet in vacuum. Of the band gaps, only the screened hybrid's and G₀W₀'s have that energy too, so a level just beyond another method's edge (a negative depth) can be inside a free sheet's gap. The screened hybrid's depths can be a few tenths of an eV too large, as its gap is mostly wider than G₀W₀'s and lacks spin–orbit coupling. A substrate or a dielectric would narrow the gap, and make donors and acceptors shallower. A carrier spreads over the cell if its mean weight on the outer half of the atoms is over 60% of that on all. A charge that is only such a carrier isn't counted, and a method that doesn't hold a charge has no value for its levels. A defect that is positive at mid-gap acts as a donor, and one that is negative as an acceptor, while a neutral one may still be a deep trap. There two charges are given where a level lies within 0.1 eV, and a neutral defect's spread carrier counts as given up. The screening length is 2π times the in-plane polarisability. One-electron levels are Kohn–Sham eigenvalues above that method's valence band, aligned by the far atoms with no charge correction. They're among the ten bands on either side of the last filled one, less those that spread over the cell. Without spin or spin–orbit coupling each holds two electrons. HSE06's solid reservoirs have r²SCAN+rVV10's cells, which are scaled to its own minimum unless they hold layers, chains or molecules. In a limit that is rich in one of the host's elements, the monolayer sets the other's, and no further compound is considered. A method in which the monolayer is unstable against its elements has no such limits. Heights count from the bent sheet, and nearest atoms are in Å from the defect's middle, with z along the normal. Moments are Hirshfeld's. A small v is a vacancy.", "notes": ["Al_Mo(+1) has another spin within 0.05 eV in HSE06, so its spin is undecided.", "Al_Mo(0) has another spin within 0.05 eV in HSE06, so its spin is undecided.", "Al_Mo(-1) has another spin within 0.05 eV in HSE06, so its spin is undecided.", "In r²SCAN+rVV10 the level to the charge +2 lies well inside the valence band, and isn't listed.", "In HSE06 the charge +1 is stable over less than 0.15 eV, which is within the method's error.", "In HSE06 the charge -2 is stable over less than 0.15 eV, which is within the method's error."], "host_values": {"vacuum": "Energies count from the mean of the two faces' vacuum levels. In HSE06 that of the S face, at positive z, lies 0.78 eV above the Se face's.", "lattice_constants_Å": {"HSE06": [3.215], "r²SCAN+rVV10": [3.237], "rev-vdW-DF2": [3.236]}, "bonds_in_HSE06_Å": {"Mo–S": [2.4], "Mo–Se": [2.5]}, "band_gap_eV": {"HSE06": 2.1, "screened hybrid": 2.59, "r²SCAN+rVV10": 1.67, "rev-vdW-DF2": 1.61, "r²SCAN+rVV10 with spin–orbit coupling": 1.6, "G₀W₀ from r²SCAN, on HSE06's structure": 2.33}, "valence_band_from_the_vacuum_eV": {"HSE06": -6.07, "screened hybrid": -6.33, "r²SCAN+rVV10": -5.88, "rev-vdW-DF2": -5.86, "r²SCAN+rVV10 with spin–orbit coupling": -5.82}, "static_screening_length_in_r²SCAN+rVV10_Å": 46.3, "formation_energy_eV_per_formula_unit": {"HSE06": -2.58, "r²SCAN+rVV10": -2.38, "rev-vdW-DF2": -2.23}}, "formation_energy_when_neutral_eV": {"from fcc Al and bcc Mo": {"HSE06": 3.05, "r²SCAN+rVV10": 2.83, "rev-vdW-DF2": 2.93}}, "charge_with_the_Fermi_level_at_mid_gap": {"HSE06": "0", "screened hybrid": "0", "r²SCAN+rVV10": "0", "rev-vdW-DF2": "0"}, "charges_stable_within_the_gap": {"HSE06": [1, 0, -1, -2], "screened hybrid": [1, 0, -1, -2]}, "charge_transition_levels": [{"transition": "(+1/0)", "from_the_vacuum_eV": {"HSE06": -6.02, "screened hybrid": -6.0, "r²SCAN+rVV10": -5.99, "rev-vdW-DF2": -5.91, "r²SCAN+rVV10 with spin–orbit coupling": -5.97}, "above_the_valence_band_eV": {"HSE06": 0.05, "screened hybrid": 0.33, "r²SCAN+rVV10": -0.11, "rev-vdW-DF2": -0.05, "r²SCAN+rVV10 with spin–orbit coupling": -0.16}, "below_the_conduction_band_eV": {"HSE06": 2.06, "screened hybrid": 2.26, "r²SCAN+rVV10": 1.77, "rev-vdW-DF2": 1.66, "r²SCAN+rVV10 with spin–orbit coupling": 1.76}}, {"transition": "(0/-1)", "from_the_vacuum_eV": {"HSE06": -4.84, "screened hybrid": -4.84, "r²SCAN+rVV10": -4.86, "rev-vdW-DF2": -4.93, "r²SCAN+rVV10 with spin–orbit coupling": -4.86}, "above_the_valence_band_eV": {"HSE06": 1.23, "screened hybrid": 1.49, "r²SCAN+rVV10": 1.02, "rev-vdW-DF2": 0.93, "r²SCAN+rVV10 with spin–orbit coupling": 0.96}, "below_the_conduction_band_eV": {"HSE06": 0.88, "screened hybrid": 1.1, "r²SCAN+rVV10": 0.65, "rev-vdW-DF2": 0.69, "r²SCAN+rVV10 with spin–orbit coupling": 0.64}}, {"transition": "(-1/-2)", "from_the_vacuum_eV": {"HSE06": -4.0, "screened hybrid": -4.0, "r²SCAN+rVV10": -4.03, "rev-vdW-DF2": -4.12, "r²SCAN+rVV10 with spin–orbit coupling": -4.02}, "above_the_valence_band_eV": {"HSE06": 2.07, "screened hybrid": 2.34, "r²SCAN+rVV10": 1.85, "rev-vdW-DF2": 1.74, "r²SCAN+rVV10 with spin–orbit coupling": 1.79}, "below_the_conduction_band_eV": {"HSE06": 0.04, "screened hybrid": 0.26, "r²SCAN+rVV10": -0.18, "rev-vdW-DF2": -0.13, "r²SCAN+rVV10 with spin–orbit coupling": -0.19}}], "agreement_of_the_methods": "HSE06, r²SCAN+rVV10 and rev-vdW-DF2 agree on the sign of the formation energy from the elements, and span 0.22 eV, or 7% of the largest. HSE06, screened hybrid, r²SCAN+rVV10 and rev-vdW-DF2 agree on its charge at mid-gap. From the vacuum, the 4 functionals' (+1/0) levels span 0.11 eV, or 5% of HSE06's gap. From the vacuum, the 4 functionals' (0/-1) levels span 0.09 eV, or 4% of HSE06's gap. From the vacuum, the 4 functionals' (-1/-2) levels span 0.12 eV, or 6% of HSE06's gap.", "states": [{"charge": 1, "method": "HSE06", "net_spin_μB": 2, "structure": "One Al lies 0.33 Å along the normal from a site of Mo, with 3 S at 2.31 and 2.33 (×2) Å, 3 Se at 2.58 and 2.74 (×2) Å and 2 Mo at 3.28 Å.", "largest_moments_μB": ["Mo 0.43", "Mo 0.43", "Mo 0.41", "Mo 0.41", "Se 0.06", "Al 0.05"], "Bader_charges_e": ["Al +2.29"], "one_electron_levels_in_the_gap_eV": {"HSE06": ["0.00: up, filled, 67% on Mo, 16% on Se, 15% on S", "0.71: up, empty, 62% on Mo, 21% on Se, 14% on S", "1.82: up, empty, 75% on Mo, 13% on Se, 11% on S", "0.77: down, empty, 60% on Mo, 24% on Se, 14% on S", "1.02: down, empty, 65% on Mo, 17% on Se, 16% on S", "1.19: down, empty, 67% on Mo, 15% on S, 14% on Se"], "r²SCAN+rVV10 with spin–orbit coupling": ["0.03: filled", "0.27: empty", "0.35: empty", "0.55: empty", "0.66: empty", "1.36: empty"]}, "charge_correction_eV": 0.71, "nearest_atoms": ["Al 0.00 0.00 0.49", "S 1.68 -0.97 1.75", "Se 1.51 -0.88 -1.41", "S -0.01 1.99 1.70", "S -1.73 -0.99 1.70", "Se 0.00 1.91 -1.47", "Se -1.66 -0.96 -1.47", "Mo 3.27 0.01 0.18", "Mo 1.63 -2.84 0.18", "Mo -3.32 -0.06 0.13", "Mo -1.61 2.90 0.13", "Mo -1.69 -2.87 0.16", "Mo 1.64 2.89 0.16", "S -3.21 1.85 1.60"], "next_states_found": [{"higher_by_eV": {"HSE06": 0.01}, "net_spin_μB": 0, "structure": "One Al lies 0.33 Å along the normal from a site of Mo, with 3 S at 2.33 Å, 3 Se at 2.58 and 2.74 (×2) Å and 2 Mo at 3.29 Å. Its moments are opposed (a broken-symmetry state), so this isn't a true gap between multiplets."}, {"higher_by_eV": {"HSE06": 0.22}, "net_spin_μB": 0, "structure": "One Al lies 0.59 Å along the normal and 0.32 Å sideways from a site of Mo, with 3 S at 2.25 (×2) and 2.34 Å, 2 Se at 2.60 Å and 2 Mo at 3.05 Å. From it, that site's other neighbours are 1 Se at 3.45 Å. The sheet bends by 0.1 Å across the cell."}]}, {"charge": 0, "method": "HSE06", "net_spin_μB": 3, "structure": "One Al lies 0.20 Å along the normal from a site of Mo, with 3 S at 2.35 Å and 3 Se at 2.61 Å.", "largest_moments_μB": ["Mo 0.43", "Mo 0.43", "Mo 0.43", "Mo 0.43", "Mo 0.43", "Mo 0.43", "Al 0.08"], "Bader_charges_e": ["Al +2.31"], "one_electron_levels_in_the_gap_eV": {"HSE06": ["0.05: up, filled, 66% on Mo, 17% on S, 14% on Se", "0.16 (×2): up, filled, 64% on Mo, 22% on Se, 12% on S", "1.78: up, empty, 75% on Mo, 13% on Se, 12% on S", "1.23 (×2): down, empty, 63% on Mo, 18% on Se, 16% on S", "1.36: down, empty, 68% on Mo, 15% on S, 13% on Se"], "r²SCAN+rVV10 with spin–orbit coupling": ["0.06 (×2): filled", "0.16: filled", "0.70: empty", "0.75: empty", "0.81: empty", "1.36: empty"]}, "nearest_atoms": ["Al 0.00 0.00 0.33", "S -1.68 -0.97 1.66", "S 0.00 1.94 1.66", "S 1.68 -0.97 1.66", "Se 0.00 1.87 -1.49", "Se -1.62 -0.94 -1.49", "Se 1.62 -0.94 -1.49", "Mo -1.63 2.87 0.14", "Mo 1.67 -2.85 0.14", "Mo 1.63 2.87 0.14", "Mo -3.30 -0.03 0.13", "Mo -1.67 -2.85 0.14", "Mo 3.30 -0.03 0.14"], "next_states_found": [{"higher_by_eV": {"HSE06": 0.04}, "net_spin_μB": 1, "structure": "One Al lies 0.18 Å along the normal from a site of Mo, with 3 S at 2.35 Å and 3 Se at 2.60 Å. Its moments are opposed (a broken-symmetry state), so this isn't a true gap between multiplets."}]}, {"charge": -1, "method": "HSE06", "net_spin_μB": 2, "structure": "One Al lies 0.18 Å along the normal and 0.06 Å sideways from a site of Mo, with 3 S at 2.33 (×2) and 2.38 Å, 3 Se at 2.55 (×2) and 2.71 Å and 4 Mo at 3.24 (×2) and 3.30 (×2) Å.", "largest_moments_μB": ["Mo 0.47", "Mo 0.47", "Mo 0.40", "Mo 0.40", "Al 0.05"], "Bader_charges_e": ["Al +2.32"], "one_electron_levels_in_the_gap_eV": {"HSE06": ["0.23: up, filled, 63% on Mo, 20% on Se, 14% on S", "0.31: up, filled, 59% on Mo, 26% on Se, 13% on S", "0.52: up, filled, 64% on Mo, 18% on Se, 15% on S", "1.94: up, empty, 73% on Mo, 14% on Se, 12% on S", "0.56: down, filled, 61% on Mo, 21% on Se, 14% on S", "1.42 (×2): down, empty, 65% on Mo, 16% on Se, 16% on S"], "r²SCAN+rVV10 with spin–orbit coupling": ["0.20: filled", "0.28: filled", "0.48: filled", "0.52: filled", "0.90 (×2): empty", "1.51: empty"]}, "charge_correction_eV": 0.76, "nearest_atoms": ["Al 0.00 0.00 0.30", "S 1.67 -0.91 1.66", "S -1.67 -0.91 1.66", "S 0.00 1.99 1.61", "Se 1.60 -0.86 -1.49", "Se -1.60 -0.86 -1.49", "Se 0.00 1.99 -1.53", "Mo 1.61 -2.80 0.13", "Mo -1.61 -2.80 0.13", "Mo -3.29 0.02 0.13", "Mo 3.29 0.02 0.13", "Mo -1.62 2.96 0.11", "Mo 1.62 2.96 0.11"], "next_states_found": [{"higher_by_eV": {"HSE06": 0.02}, "net_spin_μB": 0, "structure": "One Al lies 0.17 Å along the normal and 0.05 Å sideways from a site of Mo, with 3 S at 2.34 (×2) and 2.38 Å, 3 Se at 2.56 (×2) and 2.68 Å and 4 Mo at 3.24 (×2) and 3.30 (×2) Å. Its moments are opposed (a broken-symmetry state), so this isn't a true gap between multiplets."}, {"higher_by_eV": {"HSE06": 0.32}, "net_spin_μB": 0, "structure": "One Al lies 0.44 Å along the normal and 0.13 Å sideways from a site of Mo, with 3 S at 2.26 and 2.29 (×2) Å, 2 Se at 2.49 and 2.73 Å and 3 Mo at 3.16, 3.25 and 3.27 Å. From it, that site's other neighbours are 1 Se at 3.00 Å."}]}, {"charge": -2, "method": "HSE06", "net_spin_μB": 1, "structure": "One Al lies 0.14 Å along the normal from a site of Mo, with 3 S at 2.32 and 2.37 (×2) Å, 3 Se at 2.52 and 2.61 (×2) Å and 2 Mo at 3.26 Å.", "largest_moments_μB": ["Mo 0.45", "Mo 0.45"], "Bader_charges_e": ["Al +2.33"], "one_electron_levels_in_the_gap_eV": {"HSE06": ["0.01 (×2): up, filled, 46% on Mo, 32% on Se, 20% on S", "0.43: up, filled, 59% on Mo, 24% on Se, 14% on S", "0.65: up, filled, 63% on Mo, 20% on Se, 15% on S", "0.74: up, filled, 64% on Mo, 17% on Se, 15% on S", "0.04 (×2): down, filled, 42% on Mo, 35% on Se, 21% on S", "0.68: down, filled, 60% on Mo, 23% on Se, 14% on S", "0.75: down, filled, 64% on Mo, 17% on Se, 15% on S", "1.55: down, empty, 65% on Mo, 16% on S, 16% on Se"], "r²SCAN+rVV10 with spin–orbit coupling": ["0.39: filled", "0.60: filled", "0.63: filled", "0.71 (×2): filled", "1.03: empty"]}, "charge_correction_eV": 3.01, "nearest_atoms": ["Al 0.00 0.00 0.25", "S 1.61 -0.93 1.63", "S -0.02 1.94 1.61", "S -1.69 -0.95 1.61", "Se 1.55 -0.90 -1.52", "Se -0.03 1.91 -1.52", "Se -1.67 -0.93 -1.52", "Mo 1.59 -2.84 0.12", "Mo 3.25 0.04 0.12", "Mo 1.64 2.87 0.11", "Mo -1.67 -2.86 0.11", "Mo -1.63 2.92 0.11", "Mo -3.34 -0.05 0.11"]}], "lowest_neutral_shapes_of_the_search": [{"method": "r²SCAN+rVV10, roughly, in the small cell", "above_the_lowest_eV": 0.0, "net_spin_μB": 3, "structure": "One Al lies 0.19 Å along the normal from a site of Mo, with 3 S at 2.35 Å and 3 Se at 2.62 Å."}, {"method": "r²SCAN+rVV10, roughly, in the small cell", "above_the_lowest_eV": 0.2, "net_spin_μB": 1, "structure": "One Al lies 0.48 Å along the normal and 0.30 Å sideways from a site of Mo, with 3 S at 2.26 (×2) and 2.32 Å, 2 Se at 2.55 and 2.60 Å and 2 Mo at 3.06 and 3.08 Å. From it, that site's other neighbours are 1 Se at 3.31 Å."}], "run_times": ["r²SCAN+rVV10 single point in our DFT code (48 atoms): 18 s on 4 vCPUs (AMD EPYC).", "r²SCAN+rVV10 rough relaxations of the search, up to eight in turn, in our DFT code, 21 runs (48 atoms): 78 to 1,980 s each on 4 vCPUs (AMD EPYC 9755).", "relaxations with a learned potential, and not DFT (48 atoms): 3 s on one shared H100.", "r²SCAN+rVV10 single point in our DFT code, 6 runs (108 atoms): 32 to 180 s each on 16 vCPUs (AMD EPYC, AMD EPYC 9755).", "r²SCAN+rVV10 relaxation in our DFT code, 15 runs (108 atoms): 99 to 340 s each on 16 vCPUs (AMD EPYC 9755, Intel Xeon 6975P-C).", "HSE06 single point in our DFT code (108 atoms): 18 s on one H200.", "HSE06 relaxation in our DFT code, 13 runs (108 atoms): 13 to 32 s each on one H100.", "HSE06 search for a lower electronic state in our DFT code, 4 runs (108 atoms): 40 to 51 s each on one H100.", "r²SCAN+rVV10 search for a lower electronic state in our DFT code, 7 runs (108 atoms): 459 to 2,094 s each on 16 vCPUs (AMD EPYC 9755).", "screened hybrid single point in our DFT code (108 atoms): 24 s on one H200.", "screened hybrid single point with a search for a lower electronic state in our DFT code, 4 runs (108 atoms): 84 to 115 s each on one H100.", "rev-vdW-DF2 single point in our DFT code (108 atoms): 30 s on 16 vCPUs (AMD EPYC).", "rev-vdW-DF2 relaxation with a search for a lower electronic state in our DFT code, 4 runs (108 atoms): 281 to 529 s each on 16 vCPUs (AMD EPYC 9755).", "r²SCAN+rVV10 spin–orbit single point in our DFT code (108 atoms): 14 s on one H200.", "r²SCAN+rVV10 spin–orbit single point with a search for a lower electronic state in our DFT code, 4 runs (108 atoms): 37 to 51 s each on one H100."]}